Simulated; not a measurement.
{"formula": "Co(OH)2", "space_group": "C2/m", "property": "electric field gradients and quadrupole couplings", "method": {"name": "r²SCAN+U+rVV10 (U = 2.3 eV on Co)", "program": "dft", "known_error": "In our tests on 74 crystals, none a known magnet or with a U, 83 quadrupole couplings lay typically 10% from the measured ones, but small ones can be far off, and in four salts with nearly degenerate d orbitals Fe's Mössbauer splittings were mostly 1.6 to 3 times too large."}, "notes": ["The gradients are for atoms at rest. Vzz is the tensor's principal value of largest size. A coupling is the size of eQVzz/h, for the isotope's tabulated quadrupole moment Q (Stone, IAEA, INDC(NDS)-0833, 2021).", "The gradients are those of the magnetic state, whose order, uneven filling of the orbitals or slight distortion can give a site a gradient or an asymmetry that the structure's symmetry forbids. Where it makes a site's atoms differ, the largest is given. An NQR line leaves out the hyperfine field of that order, which would split it.", "Our tests had no ²H. Where water or a CH₃, NH₃ or NH₄ group turns, a measured coupling is an average, and can be far smaller.", "The remaining notes are on the crystal's structure and ground state.", "In our tests on oxides, the gap in r²SCAN with a U missed measured ones by 0.5 eV on average, and was about as often too wide as too narrow.", "r²SCAN+U+rVV10 can choose the wrong magnetic order, or give one to a crystal that really has none.", "With a U, an order of the d orbitals can distort a crystal far more than it really does."], "caution": "The crystal's structure or ground state is in some doubt; see the notes after the results.", "values": {"sites": {"Co": {"Vzz_1e21_V_per_m2": 10.7, "asymmetry": 0.18, "Vzz_axis": "at 53° to its shortest bond (to O)", "isotope": "59Co", "quadrupole_coupling_size_MHz": 109, "highest_NQR_line_MHz": 23.3}, "O": {"Vzz_1e21_V_per_m2": 11.5, "asymmetry": 0.03, "isotope": "17O", "quadrupole_coupling_size_MHz": 7.14, "highest_NQR_line_MHz": 2.14}, "H": {"Vzz_1e21_V_per_m2": 4.26, "asymmetry": 0.0, "isotope": "2H", "quadrupole_coupling_size_MHz": 0.295, "highest_NQR_line_MHz": 0.221}}}, "structure": {"cell": {"a": 5.503, "b": 3.165, "c": 4.53, "beta": 91.09}, "sites": [["Co", "2a", 0, 0, 0], ["O", "4i", 0.3349, 0, 0.7691], ["H", "4i", 0.3355, 0, 0.5563]], "relaxed_in": "r²SCAN+U+rVV10 (U = 2.3 eV on Co)", "starting_structure": "a calculated one from the Materials Project"}, "ground_state": {"method": "r²SCAN+U+rVV10", "program": "dft", "energy_above_hull_meV_per_atom": 0, "magnetic_order": "antiferromagnetic"}, "notes_on_the_results": {"notes": ["By Löwdin's projections, Co's d orbitals hold 7.23 electrons, and dxy + dx²−y² − (dxz + dyz)/2 − dz² is +0.43, with z along the axis of Vzz. These counts move charge from anions to cations, so they compare only between sites with like neighbours, and to about 0.03 electron. A positive imbalance makes Vzz more positive, but uneven p orbitals, which aren't counted, often outweigh it.", "The remaining notes are on the crystal's structure and ground state.", "The crystal's relaxation began in space group P-3m1 with 5 atoms in the primitive cell, and didn't keep that symmetry.", "The electrons with a U may settle in several states, and this is the lowest that a search found in this cell."]}, "run_times": {"this_property": ["r²SCAN+U+rVV10 single point with electric field gradients (10 atoms, 480 k-points, spin-polarised): 18 s on 16 vCPUs (AMD EPYC).", "r²SCAN+U+rVV10 single point (10 atoms, 480 k-points, spin-polarised): 18 s on 16 vCPUs (AMD EPYC).", "Together these used 9.6 vCPU-minutes."]}}